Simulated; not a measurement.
{"formula": "Sr8RhGa2", "space_group": "C2/m", "property": "orbital make-up of the electronic states", "method": {"name": "r²SCAN, with Löwdin's projections of the states", "program": "our DFT code", "known_error": "In our tests on 61 crystals, our DFT code and VASP agreed within 0.05 eV on a centre and 1 point on a share nine times in ten, but another choice of orbitals often changes a share by 10 to 60% of itself, and typically moves a centre by 0.1 eV, or by 0.3 for an early metal's d and 0.7 for a metal's p."}, "notes": ["Our DFT code projects the states on free atoms' orbitals, made orthogonal by Löwdin's method, and our own script averages over energy, so counts and shares are approximate.", "The remaining notes are on the crystal's structure and ground state.", "r²SCAN can give a metal moments that are too large, or that the real one lacks, and can choose the wrong order."], "caution": "Some of these results are doubtful; see the notes after them.", "values": {"filled_shells": null, "shares_at_the_fermi_level_percent": null}, "structure": {"cell": {"a": 19.743, "b": 5.629, "c": 7.601, "beta": 108.07}, "sites": [["Sr", "4i", 0.0921, 0, 0.4151], ["Sr", "4i", 0.1599, 0, 0.9558], ["Sr", "4i", 0.2909, 0, 0.6904], ["Sr", "4i", 0.4677, 0, 0.195], ["Rh", "2a", 0, 0, 0], ["Ga", "4i", 0.3164, 0, 0.291]], "relaxed_in": "r²SCAN", "starting_structure": "a calculated one from the Alexandria database"}, "ground_state": {"method": "r²SCAN", "program": "our DFT code", "energy_above_hull_meV_per_atom": 88, "magnetic_order": "antiferromagnetic"}, "notes_on_the_results": {"notes": ["A run for this analysis departs from the ground state's: a moment differs by 0.41 μB. So one of the two isn't converged, or they are in different states. For that reason its figures, which follow, don't count as the crystal's values. Filled states per atom, of the shells that this analysis covers, with their centre, and in brackets their mean energies around the 10% and the 90% mark: Rh 4d, 9.0 electrons at −1.48 eV (−1.71 to −1.19); Ga 4s, 1.7 electrons at −5.56 eV (−5.88 to −3.61); Ga 4p, 3.6 electrons at −0.88 eV (−1.93 to −0.20). Energies are from the Fermi level, and states are counted down to −12 eV, or −17 for Ga 4s and Ga 4p. A shell may have gaps between its marks, and a little weight in a distant band can pull either one far out.", "A run for this analysis departs from the ground state's: a moment differs by 0.41 μB. So one of the two isn't converged, or they are in different states. For that reason its figures, which follow, don't count as the crystal's values. States at the Fermi level, per eV and per atom of each element: Sr 4d 0.223, Rh 4d 0.074, Ga 4s 0.005 and Ga 4p 0.249. So the states there are 64% Sr 4d, 3% Rh 4d, 18% Ga 4p and 15% in other orbitals. The d shell of Sr is wide enough to take in part of its neighbours' states, so its share can be too high. All the states, of both spins, per eV and atom: 0.253 at the Fermi level. Below it they average 0.842 over 0.3 eV and 0.982 over 1.5 eV, and above it 0.727 and 0.787. Averaged over about 0.1 eV, the curve that gives those means has 0.884 at its own Fermi level, so the figures at the Fermi level depend much on how the states are smeared and sampled. Within 1.5 eV of the Fermi level, and averaged over about 0.1 eV, that density is highest (2.58) at the lower end of that range. It is lowest (0.34) at +0.40 eV.", "The remaining notes are on the crystal's structure and ground state.", "The ground state leaves out spin–orbit coupling, which is strong on Rh, and can change or remove the moments, and with them the order and any gap."]}, "run_times": {"this_property": ["Our DFT code, r²SCAN single point with density of states, 8 runs (22 atoms, 378-point k-mesh for the density of states, spin-polarised): from 7.2 min (80 k-points) to 27 min (240 k-points) on 16 vCPUs, summing to 2.3 h.", "Of these, the runs added for the analysis of the shells (methods run: r²SCAN) used 19 vCPU-hours.", "Of these, the runs added for the analysis of the Fermi level (methods run: r²SCAN) used 18 vCPU-hours.", "A calculation may also rest on runs that weren't added for it."]}}